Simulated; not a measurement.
{"formula": "BaGaF5", "space_group": "C2/c", "property": "phonon spectrum", "method": {"name": "harmonic phonons by finite displacements in r²SCAN", "program": "Our DFT code for the forces and phonopy 4.13 for the interpolation, with our own scripts for the force constants and sums", "known_error": "In our tests of r²SCAN, 11 of 136 crystals with a measured structure had an imaginary mode, and in 7 crystals whose lowest mode was at 20i to 73i cm⁻¹, VASP's lay within 9 cm⁻¹ of it."}, "notes": ["The force constants are from frozen waves at 6 distinct wavevectors, on a superlattice that is at least 11 Å across.", "The LO–TO splitting is from Born charges and ε∞ found by perturbation theory in our DFT code with r²SCAN.", "The optical frequencies at Γ are without the shift of the longitudinal modes.", "The zone's boundary is listed only where a wave doubles the cell.", "The dispersion's lines are in the reciprocal axes of the conventional cell, and run from Γ up to the wave that doubles the primitive cell. A point with * is interpolated, which is least sure for the lowest branches, and can make a real mode imaginary. At ζ = 0 the longitudinal modes have their shift for that direction.", "A negative frequency is an imaginary one.", "Wavevectors q are in the reciprocal axes of the conventional cell.", "The remaining notes are on the crystal's structure and ground state.", "The gap of a halide in r²SCAN is typically 25 to 35% too narrow, by our tests."], "caution": "Some of these results are doubtful; see the notes after them.", "values": {"has_imaginary_modes": true, "most_imaginary_frequency_cm-1": -30, "most_imaginary_at": "q = (1/2, 1/2, 1/2)", "highest_frequency_cm-1": 644, "optical_frequencies_at_gamma_cm-1": [-27, 68, 80, 80, 103, 105, 106, 117, 119, 131, 132, 146, 147, 163, 195, 201, 203, 217, 229, 245, 265, 266, 267, 278, 287, 289, 292, 300, 326, 336, 380, 392, 395, 472, 473, 559, 567, 574, 591], "highest_longitudinal_frequency_at_gamma_cm-1": 644, "frequencies_at_zone_boundary_cm-1": {"q = (1/2, 1/2, 1/2)": [-30, 22, 55, 57, 74, 79, 84, 96, 109, 113, 119, 124, 126, 133, 148, 150, 190, 194, 201, 204, 229, 235, 247, 256, 260, 260, 276, 285, 287, 296, 321, 328, 356, 358, 392, 410, 490, 495, 564, 566, 586, 598], "q = (1, 0, 0)": [-18, 19, 31, 41, 56, 64, 87, 99, 104, 114, 116, 126, 136, 138, 140, 154, 160, 185, 204, 206, 227, 228, 242, 264, 266, 271, 272, 283, 291, 313, 321, 324, 330, 381, 389, 443, 477, 477, 566, 567, 585, 595], "q = (1/2, 1/2, 0)": [10, 30, 43, 57, 72, 80, 83, 87, 98, 104, 114, 120, 136, 140, 149, 152, 157, 189, 202, 206, 219, 225, 242, 264, 272, 275, 281, 287, 294, 309, 311, 324, 331, 381, 386, 414, 476, 504, 559, 570, 576, 614], "q = (1, 0, 1/2)": [19, 19, 55, 55, 67, 67, 94, 94, 113, 113, 122, 122, 136, 136, 146, 146, 187, 187, 196, 196, 228, 228, 262, 262, 271, 271, 280, 280, 300, 300, 305, 305, 355, 355, 417, 417, 477, 477, 565, 565, 595, 595], "q = (0, 0, 1/2)": [28, 28, 57, 57, 74, 74, 103, 103, 109, 109, 111, 111, 130, 130, 155, 155, 189, 189, 194, 194, 232, 232, 262, 262, 276, 276, 284, 284, 298, 298, 338, 338, 362, 362, 396, 396, 472, 472, 565, 565, 592, 592]}, "dispersion_cm-1": {"(ζ, 0, 0)": {"ζ = 0": [-27, 0, 0, 0, 68, 80, 81, 103, 105, 109, 117, 120, 131, 146, 147, 163, 164, 195, 201, 207, 217, 229, 245, 266, 267, 274, 278, 287, 292, 300, 304, 326, 336, 380, 392, 395, 473, 475, 559, 567, 591, 644], "ζ = 1/2*": [19, 20, 39, 54, 55, 65, 84, 89, 99, 117, 121, 122, 135, 141, 145, 152, 164, 191, 204, 205, 220, 228, 243, 264, 267, 275, 281, 281, 292, 306, 310, 316, 342, 381, 406, 411, 475, 476, 553, 573, 577, 630], "ζ = 1": [-18, 19, 31, 41, 56, 64, 87, 99, 104, 114, 116, 126, 136, 138, 140, 154, 160, 185, 204, 206, 227, 228, 242, 264, 266, 271, 272, 283, 291, 313, 321, 324, 330, 381, 389, 443, 477, 477, 566, 567, 585, 595]}, "(0, ζ, 0)": {"ζ = 0": [-27, 0, 0, 0, 68, 80, 80, 103, 105, 106, 119, 123, 132, 145, 146, 163, 174, 195, 203, 203, 218, 229, 245, 265, 267, 268, 278, 287, 289, 292, 325, 326, 343, 380, 392, 395, 472, 538, 559, 567, 574, 600], "ζ = 1/2*": [30, 34, 39, 50, 59, 64, 78, 95, 103, 114, 126, 133, 135, 137, 137, 145, 153, 188, 204, 206, 219, 224, 242, 264, 269, 274, 279, 280, 306, 307, 314, 323, 328, 381, 396, 402, 476, 524, 563, 567, 580, 595], "ζ = 1": [-18, 19, 31, 41, 56, 64, 87, 99, 104, 114, 116, 126, 136, 138, 140, 154, 160, 185, 204, 206, 227, 228, 242, 264, 266, 271, 272, 283, 291, 313, 321, 324, 330, 381, 389, 443, 477, 477, 566, 567, 585, 595]}, "(0, 0, ζ)": {"ζ = 0": [-27, 0, 0, 0, 68, 80, 88, 103, 105, 108, 117, 131, 131, 146, 147, 163, 170, 195, 201, 204, 217, 245, 264, 266, 267, 278, 286, 287, 292, 300, 326, 336, 341, 392, 395, 403, 472, 473, 559, 567, 591, 593], "ζ = 1/4*": [-14, 23, 30, 45, 76, 78, 91, 97, 106, 112, 115, 124, 129, 141, 149, 159, 178, 187, 197, 211, 217, 243, 261, 264, 272, 278, 284, 286, 294, 299, 335, 338, 340, 385, 395, 399, 472, 473, 561, 566, 591, 592], "ζ = 1/2": [28, 28, 57, 57, 74, 74, 103, 103, 109, 109, 111, 111, 130, 130, 155, 155, 189, 189, 194, 194, 232, 232, 262, 262, 276, 276, 284, 284, 298, 298, 338, 338, 362, 362, 396, 396, 472, 472, 565, 565, 592, 592]}}, "density_of_states": {"bin_width_cm-1": 40, "percent_of_modes": [5, 9, 11, 13, 6, 8, 11, 10, 5, 4, 3, 2, 2, 1, 7, 1, 0], "percent_imaginary": 1.3}, "mean_frequency_cm-1": null, "zero_point_energy_meV_per_atom": null, "vibrational_entropy_J_per_K_mol_atoms": null, "isochoric_heat_capacity_J_per_K_mol_atoms": null}, "structure": {"cell": {"a": 9.382, "b": 6.707, "c": 8.035, "beta": 114}, "sites": [["Ba", "4e", 0, 0.4619, 0.25], ["Ga", "4a", 0, 0, 0], ["F", "4e", 0, 0.0459, 0.25], ["F", "8f", 0.0644, 0.2678, 0.0043], ["F", "8f", 0.2019, 0.087, 0.605]], "relaxed_in": "r²SCAN", "starting_structure": "a calculated one from the Alexandria database"}, "ground_state": {"method": "r²SCAN", "program": "our DFT code", "energy_above_hull_meV_per_atom": 82, "magnetic_order": "none"}, "notes_on_the_results": {"notes": ["There are imaginary modes at 3 of the 6 wavevectors that were calculated. The lowest calculated mode is 30i cm⁻¹ at q = (1/2, 1/2, 1/2). It has 58% of its kinetic energy on F and 34% on Ba. F moves furthest. So the crystal would distort at 0 K, unless zero-point motion prevents it. Heat can make such a structure stable, which harmonic phonons can't show.", "The sums over the modes don't count as values, since they need every mode to be real. With every imaginary mode, which is 1.3% of all, taken as a real one of the same size, the sums over the zone give a mean frequency of 247 cm⁻¹, a zero-point energy of 45.9 meV per atom, and at 298 K an entropy of 29.4 and a heat capacity of 21.5 J/(K·mol of atoms). The lowest gap in the spectrum runs from 443 to 472 cm⁻¹.", "The remaining notes are on the crystal's structure and ground state.", "Started from a learned potential's guess instead, DFT relaxes the crystal into another form, with space group C2/c and 14.34 Å³ per atom, which is 4 meV per atom lower.", "The crystal lies 82 meV per atom above another structure of this formula, a measured one (COD 1529817) in space group P2_12_12_1."]}, "run_times": {"this_property": ["Our DFT code, r²SCAN single point, 27 runs (14 atoms, 4×4×4 k-mesh): 17 to 30 s each on 4 vCPUs (Intel Xeon), summing to 11 min.", "Our DFT code, r²SCAN single point, 81 runs (28 atoms, 32 k-points): 15 to 30 s each on 16 vCPUs (Intel Xeon), summing to 28 min.", "Our DFT code, r²SCAN DFPT permittivity and Born charges with their ground state (14 atoms, 48 k-points, further k-points of its own for the field's response): 14 s on 16 vCPUs (Intel Xeon).", "phonopy, phonon spectrum and thermal properties from given force constants (14 atoms): 5 s on 4 vCPUs (AMD EPYC).", "phonopy, phonon density of states from given force constants (14 atoms): 6 s on 4 vCPUs (Intel Xeon).", "phonopy, phonon dispersion from given force constants (14 atoms): 2 s on 4 vCPUs (AMD EPYC).", "Together these used 8.4 vCPU-hours."]}}